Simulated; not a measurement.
{"material": "ZnTe/GaSb on GaSb(110)", "family": "junctions between semiconductors of different families", "design": {"substrate": "GaSb", "face": "110", "first": "ZnTe", "second": "GaSb"}, "junction": "ZnTe/GaSb on GaSb(110)", "substrate": "GaSb", "face": "110", "method": "VASP. Each layer is strained to the substrate's lattice and relaxed in r²SCAN+rVV10. Its band edges are HSE06's, plus the shift that spin–orbit coupling gives the valence edge in r²SCAN. A superlattice of the two, relaxed in r²SCAN, lines them up. An alloy's conduction edge is the centre of its lowest unfolded valley.", "check_against_measurements": {"summary": "Against 14 measured junctions between families, the barrier for holes missed by 0.38 eV on average and by up to 0.75. Ten have germanium or its tin alloy as one side, six of them from one laboratory, and all ten steps came out too large in size. Only two join a III–V to a II–VI, and both came out about 0.2 eV too small. The other two, with silicon and copper chloride, came out 0.6 eV too small, and silicon-rich layers were left out of these rules after that was seen. Ten were measured on (001), where the offset depends on the interface's make-up, and all were calculated on (110). Barriers for electrons missed by 0.34 on average, their changes were no better than predicting none, and the gaps weren't scored.", "properties": {"barrier for holes": {"bar": "missed, with values 0.38 eV off on average against a bar of 0.34, though its error in a change is 0.17 where predicting no change has 0.49", "least_change_taken_as_resolved": "0.65 eV"}}, "failed": {"barrier for electrons": "an error in a change of 0.34 eV, against a bar of 0.17 and 0.33 for predicting no change"}}, "limits": "The atoms are at rest and the interfaces abrupt. Each layer is taken as coherent and uniform, whether or not it could be grown so. This method's gaps are mostly too small, by up to about 0.3 eV in cubic III–V compounds, 0.5 in cubic II–VI ones and 0.9 in ZnO, so it can close a narrow gap that is really open. Real interfaces between families mix and dope each other, which is left out.", "definition": "A barrier is the step in energy that a carrier meets in passing from the first layer into the second, as the mean of the superlattice's two interfaces. For electrons it is the second layer's conduction edge less the first's, and for holes the first layer's valence edge less the second's.", "barriers_eV": {"HSE06": {"electrons": -0.578, "holes": -0.826}, "HSE06 with spin–orbit coupling": {"electrons": -0.578, "holes": -0.782}}, "alignment_as_calculated": "of type I, with both carriers in the second layer, though its smaller barrier is near enough to zero for the method's error to change the type", "first_layer": {"material": "ZnTe", "cell": "four atoms", "unstrained_a_by_Vegards_law_A": 6.087, "mean_strain_in_plane_percent": 0.36, "strain_along_growth_axis_percent": -0.27, "mean_tensile_stress_in_plane_GPa": 0.4, "mean_bond_lengths_A": {"Zn–Te": 2.64}, "band_gap_eV": {"HSE06": 2.219, "HSE06 with spin–orbit coupling": 1.953}, "HSE06_valleys_above_conduction_edge_eV": {"Γ": [0.0], "L": [0.4, 0.4, 0.45, 0.45], "Δ": [0.72, 0.72, 0.74], "X": [0.8, 0.8, 0.8]}, "r2SCAN_splitting_of_top_two_valence_bands_eV": 0.023, "structure_before_relaxing": {"cell_A": [[4.32, 0.0, 0.0], [0.0, 6.109, 0.0], [0.0, 0.0, 4.295]], "symbols": ["Zn", "Te", "Zn", "Te"], "positions_A": [[0.0, 0.0, 1.074], [0.0, 1.527, 3.221], [2.16, 3.054, 3.221], [2.16, 4.582, 1.074]]}, "structure_after_relaxing": {"cell_A": [[4.32, 0.0, 0.0], [0.0, 6.109, 0.0], [0.0, 0.0, 4.293]], "symbols": ["Zn", "Te", "Zn", "Te"], "positions_A": [[0.0, -0.002, 1.073], [-0.0, 1.529, 3.219], [2.16, 3.053, 3.219], [2.16, 4.583, 1.073]]}}, "second_layer": {"material": "GaSb", "cell": "four atoms", "unstrained_a_by_Vegards_law_A": 6.109, "mean_strain_in_plane_percent": 0.0, "strain_along_growth_axis_percent": 0.0, "mean_tensile_stress_in_plane_GPa": -0.1, "mean_bond_lengths_A": {"Ga–Sb": 2.645}, "band_gap_eV": {"HSE06": 0.815, "HSE06 with spin–orbit coupling": 0.593}, "HSE06_valleys_above_conduction_edge_eV": {"Γ": [-0.0], "L": [0.19, 0.19, 0.19, 0.19], "Δ": [0.55, 0.55, 0.55], "X": [0.6, 0.6, 0.6]}, "r2SCAN_splitting_of_top_two_valence_bands_eV": 0.0, "structure_before_relaxing": {"cell_A": [[4.32, 0.0, 0.0], [0.0, 6.109, 0.0], [0.0, 0.0, 4.32]], "symbols": ["Ga", "Sb", "Ga", "Sb"], "positions_A": [[0.0, 0.0, 1.08], [0.0, 1.527, 3.24], [2.16, 3.054, 3.24], [2.16, 4.582, 1.08]]}, "structure_after_relaxing": {"cell_A": [[4.32, 0.0, 0.0], [0.0, 6.109, 0.0], [0.0, 0.0, 4.32]], "symbols": ["Ga", "Sb", "Ga", "Sb"], "positions_A": [[0.0, 0.0, 1.08], [0.0, 1.527, 3.24], [2.16, 3.054, 3.24], [2.16, 4.582, 1.08]]}}, "superlattice_before_relaxing": {"cell_A": [[4.32, 0.0, 0.0], [0.0, 6.109, 0.0], [0.0, 0.0, 34.449]], "symbols": ["Zn", "Te", "Zn", "Te", "Zn", "Te", "Zn", "Te", "Zn", "Te", "Zn", "Te", "Zn", "Te", "Zn", "Te", "Ga", "Sb", "Ga", "Sb", "Ga", "Sb", "Ga", "Sb", "Ga", "Sb", "Ga", "Sb", "Ga", "Sb", "Ga", "Sb"], "positions_A": [[0.0, 6.107, 1.073], [0.0, 1.529, 3.219], [2.16, 3.053, 3.219], [2.16, 4.583, 1.073], [0.0, 6.107, 5.366], [0.0, 1.529, 7.512], [2.16, 3.053, 7.512], [2.16, 4.583, 5.366], [0.0, 6.107, 9.658], [0.0, 1.529, 11.804], [2.16, 3.053, 11.804], [2.16, 4.583, 9.658], [0.0, 6.107, 13.951], [0.0, 1.529, 16.097], [2.16, 3.053, 16.097], [2.16, 4.583, 13.951], [0.0, -0.0, 18.25], [0.0, 1.527, 20.41], [2.16, 3.054, 20.41], [2.16, 4.582, 18.25], [0.0, -0.0, 22.57], [0.0, 1.527, 24.73], [2.16, 3.054, 24.73], [2.16, 4.582, 22.57], [0.0, -0.0, 26.889], [0.0, 1.527, 29.049], [2.16, 3.054, 29.049], [2.16, 4.582, 26.889], [0.0, -0.0, 31.209], [0.0, 1.527, 33.369], [2.16, 3.054, 33.369], [2.16, 4.582, 31.209]]}, "superlattice_after_relaxing": {"cell_A": [[4.32, 0.0, 0.0], [0.0, 6.109, 0.0], [0.0, 0.0, 34.449]], "symbols": ["Zn", "Te", "Zn", "Te", "Zn", "Te", "Zn", "Te", "Zn", "Te", "Zn", "Te", "Zn", "Te", "Zn", "Te", "Ga", "Sb", "Ga", "Sb", "Ga", "Sb", "Ga", "Sb", "Ga", "Sb", "Ga", "Sb", "Ga", "Sb", "Ga", "Sb"], "positions_A": [[0.0, 6.103, 1.038], [0.0, 1.465, 3.234], [2.16, 2.982, 3.227], [2.16, 4.544, 1.088], [0.0, 6.052, 5.376], [0.0, 1.478, 7.52], [2.16, 2.999, 7.503], [2.16, 4.532, 5.36], [0.0, 6.054, 9.666], [-0.0, 1.476, 11.811], [2.16, 2.997, 11.792], [2.16, 4.532, 9.649], [0.0, 6.036, 13.946], [0.0, 1.49, 16.083], [2.16, 3.049, 16.132], [2.16, 4.519, 13.936], [0.0, -0.011, 18.319], [-0.0, 1.602, 20.41], [2.16, 3.131, 20.413], [2.16, 4.594, 18.22], [-0.0, 0.06, 22.564], [-0.0, 1.587, 24.724], [2.16, 3.113, 24.737], [2.16, 4.642, 22.579], [-0.0, 0.059, 26.882], [-0.0, 1.588, 29.04], [2.16, 3.114, 29.054], [2.16, 4.641, 26.895], [-0.0, 0.076, 31.206], [0.0, 1.54, 33.4], [2.16, 3.044, 33.301], [2.16, 4.656, 31.209]]}, "run_times": ["r²SCAN+rVV10 relaxation of a strained layer in VASP, 2 runs (4 atoms): 107 to 118 s each on 16 vCPUs (AMD EPYC).", "r²SCAN and HSE06 levels of a strained layer in VASP, 2 runs (4 atoms): 111 to 167 s each on 16 vCPUs (AMD EPYC, Intel Xeon).", "r²SCAN levels of a strained layer, without and with spin–orbit coupling, in VASP, 2 runs (4 atoms): 85 to 142 s each on 16 vCPUs (AMD EPYC, Intel Xeon).", "r²SCAN relaxation of the superlattice in VASP (32 atoms): 825 s on 16 vCPUs (AMD EPYC)."]}